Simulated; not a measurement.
{"formula": "BaAl2O4", "space_group": "P2_12_12_1", "property": "surface energy and band edges", "of": {"face": "(1 0 1)", "terminations": ["Ba4O4, with O at 1.17 Å beneath it as cut", "O, with 2 Al at 0.27 Å beneath it as cut"]}, "method": {"name": "r²SCAN on a slab, with HSE06 for the band edges that are marked so", "program": "dft", "known_error": "In our tests on ten faces, ionisation energies were on average 0.4 eV off in HSE06 and 0.8 in r²SCAN, and up to 1.1 and 1.7 too low (MgO), and seven faces' affinities 0.3 and 0.4 eV off on average, and up to 0.9 and 1.2; the surface energy is untested."}, "notes": ["The band edges are the crystal's own, and leave out the face's states in the gap, which either side may hold.", "The cut breaks 15.2 Ba–O (2.74 to 3.35 Å) and 4.3 Al–O (1.75 to 1.76 Å) bonds per nm², for the two new faces together.", "The slab's two sides differ, so its energy and stress are their means, and any pair of numbers is in the order of the terminations.", "The slab is bare and stoichiometric. A learned potential (PET-OMat) chose its cut and starting positions, from which r²SCAN relaxed it, with its middle held. A reconstruction may have been missed.", "The remaining notes are on the crystal's structure and ground state.", "The gap in r²SCAN is typically 20 to 30% too narrow, by our tests."], "structure": {"cell": {"a": 5.226, "b": 8.827, "c": 9.04}, "sites": [["Ba", "4a", 0.0042, 0.004, 0.2523], ["Al", "4a", 0.0122, 0.3086, 0.9183], ["Al", "4a", 0.0154, 0.6993, 0.9166], ["O", "4a", 0.0705, 0.5038, 0.9209], ["O", "4a", 0.1416, 0.7634, 0.7482], ["O", "4a", 0.1826, 0.7734, 0.069], ["O", "4a", 0.1855, 0.775, 0.429]], "relaxed_in": "r²SCAN", "starting_structure": "a guess, made by putting other elements into another crystal's structure, and relaxing or resizing it with learned potentials", "slab": {"atoms": 140, "thickness_A": 22.6, "surface_cell": {"a": 8.83, "b": 10.44, "gamma": 90.0}}}, "values": {"mean_surface_energy_J_per_m2": 1.33, "ionisation_energy_eV": [5.08, 6.91], "electron_affinity_eV": [0.39, 2.21], "ionisation_energy_hse06_eV": [5.83, 7.68], "electron_affinity_hse06_eV": [0.09, 1.94], "filled_surface_states_above_valence_top_eV": 0.75, "mean_tensile_surface_stress_averaged_over_directions_N_per_m": 0.2, "outer_atoms_move_out_from_slab_middle_A": [{"O": {"least": -0.16, "greatest": -0.05}, "Ba": {"least": -0.36, "greatest": -0.09}}, {"O": -0.15}]}, "ground_state": {"method": "r²SCAN", "program": "dft", "energy_above_hull_meV_per_atom": 0, "magnetic_order": "none"}, "notes_on_the_results": {"notes": ["Another cut of this face gives 1.33 J/m², as the mean of its two sides.", "The remaining notes are on the crystal's structure and ground state.", "The crystal's relaxation began in space group P2_1 with 28 atoms in the primitive cell, and ended within 0.03 Å of the higher symmetry of space group P2_12_12_1."]}, "run_times": {"this_property": ["The learned potential PET-OMat, first guess at the structure, which DFT may not use (28 atoms): 13 s on 4 vCPUs (AMD EPYC).", "The learned potential PET-OMat, screening and relaxations of candidate slabs, 4 runs: from 3.5 min (at most 128 atoms, 1 face) to 15 min (at most 128 atoms, 13 faces) on 16 vCPUs (AMD EPYC), summing to 28 min.", "r²SCAN single point, 20 runs (cell with vacuum): from 14 s (56 atoms, 6 k-points) to 76 s (140 atoms, 6 k-points) on 16 vCPUs, summing to 13 min.", "r²SCAN single point, 3 runs (28 atoms, 36 k-points): 26 to 37 s each on 4 vCPUs (AMD EPYC), summing to 91 s.", "r²SCAN relaxation in a fixed cell, 10 runs (cell with vacuum): from 30 s (56 atoms, 8 k-points, 6 steps) to 2.0 min (140 atoms, 4 k-points, 9 steps) on 16 vCPUs (AMD EPYC), summing to 10 min.", "r²SCAN single point with band energies, 5 runs (cell with vacuum): from 96 s (84 atoms, 12 k-points, bands at 22 k-points) to 3.7 min (140 atoms, 6 k-points, bands at 17 k-points) on 16 vCPUs, summing to 13 min.", "r²SCAN single point with band energies, 2 runs (28 atoms, bands at 1 k-point): 16 s (12 k-points) and 19 s (16 k-points) on 4 vCPUs (AMD EPYC).", "HSE06 single point with band energies (28 atoms, 12 k-points, bands at 2 k-points): 23 s on 16 vCPUs (AMD EPYC).", "HSE06 single point, 5 runs (cell with vacuum): from 70 s (56 atoms, 6 k-points) to 99 s (84 atoms, 4 k-points) on 16 vCPUs (AMD EPYC), summing to 6.8 min.", "Together these used 19 vCPU-hours.", "These runs were for 5 cuts of its faces together."]}}